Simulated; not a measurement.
{"formula": "MgVIr2", "space_group": "P4/mmm", "property": "relaxed structure and formation energy", "method": {"name": "r²SCAN", "program": "our DFT code", "known_error": "On magnetic metals in our tests, it missed measured formation enthalpies by 0.08 eV per atom and volumes by 2% on average. Its competing phases and elements may have used one too. Put on one zero, their energies agreed within 0.13 meV per atom in nine of ten, but about one magnetic run in fifty ended in another state."}, "notes": ["A learned potential took the relaxation's first steps, and DFT finished it. No distortion of lower symmetry was looked for, except any that an order of spins or orbitals brings, so the crystal may be unstable against one.", "The values with spin–orbit coupling rest on a further run, with no atom moved and the spins started along c. All the others leave it out. In our tests on six compounds, our DFT code and VASP differed by 0.01 eV per atom on average in the coupling's effect on the formation energy.", "The hull is built from a list of measured and predicted phases of these elements, in the same method. Most of those were relaxed by a learned potential and then loosely by DFT, which in a few left the potential's cell as it was.", "In our tests the cohesive energies of 22 transition metals missed by 0.4 eV per atom on average, and a compound carries its elements' errors in proportion.", "The states at the Fermi level are averaged over about 0.1 eV.", "The formation energy is relative to hcp Mg, bcc V and fcc Ir.", "r²SCAN can give a metal moments that are too large, or that the real one lacks, and can choose the wrong order."], "caution": "Some of these results are doubtful; see the notes after them.", "structure": {"cell": {"a": 2.892, "c": 6.887}, "sites": [["Mg", "1a", 0, 0, 0], ["V", "1b", 0, 0, 0.5], ["Ir", "2h", 0.5, 0.5, 0.2702]], "relaxed_in": "r²SCAN", "before_relaxation": {"source": "a calculated one from the Alexandria database", "space_group": "P4/mmm", "cell": {"a": 2.911, "c": 6.931}, "sites": [["Mg", "1a", 0, 0, 0], ["V", "1b", 0, 0, 0.5], ["Ir", "2h", 0.5, 0.5, 0.2695]]}}, "values": {"formation_energy_eV_per_atom": -0.54, "energy_above_hull_meV_per_atom": 8, "cohesive_energy_eV_per_atom": 5.7, "band_gap_eV": 0.0, "states_at_fermi_level_per_eV_per_atom": 0.58, "unenhanced_sommerfeld_coefficient_mJ_per_K2_per_mol_of_atoms": 1.37, "density_g_per_cm3": 13.25, "volume_Å3_per_atom": 14.4, "magnetic_order": "ferromagnetic", "kind_of_order_is_decided_in_this_method": false, "net_moment_μB_per_formula_unit": 0.64, "formation_energy_with_spin_orbit_eV_per_atom": -0.529, "band_gap_with_spin_orbit_eV": 0.0, "states_at_fermi_level_with_spin_orbit_per_eV_per_atom": 0.62, "dimensions_of_bonding": 3, "is_polar": false, "nearest_neighbours_Å": {"V–Ir": 2.59, "Mg–Ir": 2.76}, "neighbours": {"Mg": "8 Ir at 2.76 Å and 4 Mg at 2.89 Å [cuboctahedron]", "V": "8 Ir at 2.59 Å and 4 V at 2.89 Å [distorted cuboctahedron]", "Ir": "4 V at 2.59 Å, 4 Mg at 2.76 Å and 4 Ir at 2.89 Å"}, "shortest_distances_of_other_pairs_Å": {"Mg–V": 3.44}, "lowest_mixture_of_other_formulas": [{"formula": "Mg2VIr3", "space_group": "Cmmm", "share_of_atoms": 0.75, "formation_energy_eV_per_atom": -0.529, "structure_is_by_analogy": true}, {"formula": "VIr", "space_group": "Cmmm", "share_of_atoms": 0.25, "formation_energy_eV_per_atom": -0.605, "structure_is_from": "the Materials Project"}], "energy_above_that_mixture_meV_per_atom": 8}, "notes_on_the_results": {"notes": ["Learned potentials relaxed some other structures of this formula and put them higher, and DFT didn't calculate them, so one may still be lower. The nearest is in space group Fm-3m, and is estimated to lie about 50 meV per atom higher.", "The relaxed crystal is itself among the listed phases, one from Alexandria.", "The magnetic order is undecided, since the lowest states are too close to rank with confidence."]}, "run_times": {"relaxation_and_ground_state": ["The learned potential PET-OMat, first guess at the structure, which DFT may not use (4 atoms): 11 s on 4 vCPUs (AMD EPYC).", "Our DFT code, r²SCAN single point, 8 runs: from 8 s (4 atoms, 144 k-points, spin-polarised) to 35 s (16 atoms, 196 k-points, spin-polarised, light settings) on 4 vCPUs (AMD EPYC), summing to 1.9 min.", "Our DFT code, r²SCAN single point, 3 runs (spin-polarised): from 13 s (8 atoms, 1,944 k-points) to 20 s (16 atoms, 256 k-points, light settings) on 16 vCPUs (AMD EPYC), summing to 48 s.", "Our DFT code, r²SCAN relaxation (4 atoms, 648 k-points, spin-polarised, 6 steps): 20 s on 4 vCPUs (AMD EPYC).", "Our DFT code, r²SCAN relaxation, 2 runs (4 atoms, spin-polarised): 14 s (3,888 k-points, 4 steps) and 25 s (3,584 k-points, 6 steps) on 16 vCPUs (AMD EPYC).", "Our DFT code, r²SCAN single point, 4 runs (8 atoms, spin-polarised, light settings): from 27 s (400 k-points) to 83 s (384 k-points) on 4 vCPUs (AMD EPYC), summing to 3.0 min.", "Our DFT code, r²SCAN single point with band energies (4 atoms, 3,888 k-points, bands at 333 k-points, spin-polarised): 19 s on 16 vCPUs (AMD EPYC).", "Our DFT code, r²SCAN single point with density of states (4 atoms, 2,744 k-points, spin-polarised): 10 s on 16 vCPUs (AMD EPYC).", "Our DFT code, r²SCAN+SOC single point with density of states (4 atoms, 2,744 k-points): 81 s on 16 vCPUs (AMD EPYC).", "Together these used 74 vCPU-minutes."]}}